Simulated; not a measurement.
{"formula": "KMgAlH6", "space_group": "P312", "property": "spin–orbit splittings at the band edges", "method": {"name": "r²SCAN with spin–orbit coupling", "program": "dft", "known_error": "In our tests on 11 semiconductors with no atom heavier than tellurium, r²SCAN's split-off energies were typically 5% under the measured ones (in Carrier and Wei, arXiv:cond-mat/0403409), while its gaps are usually too narrow, and its spin splittings have had only one test against measurement (Sakano et al., arXiv:1205.3005)."}, "notes": ["The bands, and so the gap, were made self-consistent with spin–orbit coupling, with no atom moved.", "Coordinates of k are in the reciprocal axes of the conventional cell.", "The remaining notes are on the crystal's structure and ground state.", "The gap in r²SCAN is typically 20 to 30% too narrow, by our tests."], "values": {"r²SCAN_gap_without_the_coupling_eV": 3.58, "r²SCAN_gap_with_the_coupling_eV": 3.57, "valence_top_at": "near k = (0, 0, 0.08)", "conduction_bottom_at": "Γ", "valence_spin_splitting_meV": 3, "conduction_spin_splitting_meV": 0, "conduction_spin_splitting_coefficient_α_eV_Å": "under 0.05"}, "structure": {"cell": {"a": 4.906, "c": 5.655}, "sites": [["K", "1a", 0, 0, 0], ["Mg", "1d", "1/3", "2/3", 0.5], ["Al", "1f", "2/3", "1/3", 0.5], ["H", "6l", 0.3902, 0.0282, 0.6775]], "relaxed_in": "r²SCAN", "starting_structure": "a calculated one from the Alexandria database"}, "ground_state": {"method": "r²SCAN", "program": "dft", "energy_above_hull_meV_per_atom": 17, "magnetic_order": "none"}, "notes_on_the_results": {"notes": ["Without the coupling, neither edge is a threefold level that lies clear of the other bands, so no split-off energy is given.", "Spins at the valence edge: the band's two branches lie 3.4 meV apart. The edge lies 0.093 Å⁻¹ from Γ, where time reversal makes them meet, and 9.8 meV higher than the band there. That is more than the splitting, so the edge has been moved by something else, and no linear coefficient describes it.", "Spins at the conduction edge: the band's two branches lie within 1 meV of each other. Near Γ they have no splitting that is linear in k, or one with a coefficient under 0.05 eV Å."]}, "run_times": {"this_property": ["r²SCAN+SOC single point with band energies (9 atoms, 81 k-points, with a search for the band edges over many further k-points): 12 s on 16 vCPUs (Intel Xeon)."]}}